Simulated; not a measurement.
{"formula": "Sc2TiPd5", "space_group": "Pbam", "property": "optical response and colour of a metal", "method": {"name": "r²SCAN", "program": "dft", "known_error": "In our tests on 21 metals, its reflectance near 633 nm missed the measured one by 4 percentage points in the median, but by 19 to 28 in copper, TiN and AuAl₂, and in an earlier test by 38 in VN."}, "notes": ["The spectrum is that of independent particles, without local fields or spin–orbit coupling. The free electrons' damping isn't calculated, but taken as 0.1 eV. The transitions between bands are smeared by 0.1 eV, and their lifetimes, which would smooth peaks and dips, are left out.", "A reflectance is a flat surface's at normal incidence, and the colour is that of its mirror reflection in daylight. They and ε are means over polarisations. The film is free-standing and has that mean ε, and the sunlight is AM1.5G. The sphere is far smaller than the wavelength, and a value for a range is a mean over photon energy.", "The lowest plasmon is taken as the first energy at which ε₁ rises through zero with an ε₂ under 2, or under 5 if that zero is sharp. The strongest peak of energy loss can lie far higher. Over 8 eV ε₁ often grazes zero, so the plasmon can be many eV wide, and another zero could have counted. Its energy hasn't been tested against measurement."], "structure": {"cell": {"a": 5.558, "b": 10.914, "c": 4.281}, "sites": [["Sc", "4g", 0.1641, 0.3558, 0], ["Ti", "2b", 0, 0, 0.5], ["Pd", "2d", 0, 0.5, 0.5], ["Pd", "4g", 0.1733, 0.1031, 0], ["Pd", "4h", 0.094, 0.7557, 0.5]], "relaxed_in": "r²SCAN", "starting_structure": "a guess, made by putting other elements into another crystal's structure, and relaxing or resizing it with learned potentials"}, "values": {"unscreened_plasma_energy_of_free_electrons_eV": 3.07, "least_unscreened_plasma_energy_over_polarisations_eV": 2.77, "polarisation_of_plasmon_and_onset": "along b", "lowest_plasmon_eV": 10.2, "interband_onset_eV": null, "reflectance_percent": {"450 nm": 46, "550 nm": 48, "633 nm": 49, "650 nm": 48}, "permittivity_at_633_nm": {"ε1": 3.3, "ε2": 17}, "interband_ε2": {"0.5 eV": 74, "0.75 eV": 53, "1 eV": 35, "1.25 eV": 18, "1.5 eV": 18, "2 eV": 17, "3 eV": 13, "5 eV": 11}, "colour_CIELAB": {"L*": 75, "a*": 0, "b*": 2, "C*": 2}, "sunlight_absorbed_by_an_opaque_piece_percent": 45, "daylight_through_a_10_nm_film_percent": 27, "width_of_hyperbolic_range_eV": 0.0, "absorption_of_a_small_sphere_in_water_um2_per_um3": {"400 to 700 nm": 15, "700 to 1350 nm": 6.8}, "mean_interband_ε2_from_800_to_2500_nm": 36}, "ground_state": {"method": "r²SCAN", "program": "dft", "energy_above_hull_meV_per_atom": 7, "magnetic_order": "none"}, "notes_on_the_results": {"notes": ["The free electrons' plasma energy is 3.07 eV (3.1 along a, 3.3 along b and 2.8 along c). The plasmon is given for light polarised along b, where the crystal conducts best. That polarisation's ε₁ first rises through zero at 1.68 eV, but with an ε₂ of 12 that is too damped to count as a plasmon. The lowest zero that is sharp, or has little loss, is the plasmon at 10.20 eV.", "For light polarised along b, the ε₂ of the transitions between bands is already over 1 at 0.3 eV, the lowest energy that is looked at, so no onset is given. A clear window, in which it stays under 1 just above the plasmon, is looked for only where the plasmon lies under 5 eV.", "At 633 nm, depending on the polarisation, it reflects 49% along a, 46% along b and 50% along c, a contrast of 4 points.", "The absorption of a small sphere of it in water has no strong, clear peak between 0.5 and 5 eV, but rises to 46 μm² per μm³ by 5 eV. The sphere's plasmon needs ε₁ near −3.5 and a small ε₂.", "From 1.31 eV to 1.67 eV, ε₁ is negative for one polarisation and positive for another, and that is the widest of several such stretches. But to count as hyperbolic it has to be larger in size than ε₂ in both, and no such range is 0.05 eV wide. Within that stretch it comes nearest at 1.44 eV, where ε is 0.88 + 17i along a, −7.5 + 14i along b and 5.1 + 20i along c."]}, "run_times": {"this_property": ["r²SCAN single point with independent-particle optics (16 atoms, 240 k-points, 120-point k-mesh for the optics, 284 bands, k·p interpolation between the k-points): 3.1 min on 4 vCPUs (AMD EPYC)."]}}